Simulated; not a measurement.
{"formula": "V4Cr3Fe2", "space_group": "P-3m1", "property": "orbital make-up of the electronic states", "method": {"name": "r²SCAN, with Löwdin's projections of the states", "program": "our DFT code", "known_error": "In our tests on 61 crystals, our DFT code and VASP agreed within 0.05 eV on a centre and 1 point on a share nine times in ten, but another choice of orbitals often changes a share by 10 to 60% of itself, and typically moves a centre by 0.1 eV, or by 0.3 for an early metal's d and 0.7 for a metal's p."}, "notes": ["Our DFT code projects the states on free atoms' orbitals, made orthogonal by Löwdin's method, and our own script averages over energy, so counts and shares are approximate.", "A shell's centre is the mean energy of the middle 80% of its filled states, over all its element's atoms, and its marks are the means around their 10% and 90% points. Its count includes its share of the bonds, so a formally empty shell has one too.", "Energies are from the Fermi level, and states are counted down to −12 eV, or −17 for V 3d and Cr 3d. A shell may have gaps between its marks, so its centre is a mean and needn't be a level. Weight in a distant band can pull a mark far out, and the centre too.", "Densities of states are of both spins, and are converged to about 5%, except beside narrow peaks and in dips. Those at the Fermi level are averaged over about 0.1 eV, so beside a steep edge they take in its tail.", "The rest of the states lies in shells that aren't named, such as most elements' outer s, or in no orbital, as between the atoms. Most metals' empty p shells aren't projected on, so their neighbours' counts and shares take in part of that weight.", "The remaining notes are on the crystal's structure and ground state.", "r²SCAN puts the magnetic metals Cr, Fe and Co too low in energy beside many of their compounds, so one that has been made can seem unstable, most of all where that element is among its competing phases.", "r²SCAN can give a metal moments that are too large, or that the real one lacks, and can choose the wrong order."], "structure": {"cell": {"a": 4.156, "c": 7.664}, "sites": [["V", "2c", 0, 0, 0.3315], ["V", "2d", "1/3", "2/3", 0.1089], ["Cr", "1a", 0, 0, 0], ["Cr", "2d", "1/3", "2/3", 0.4417], ["Fe", "2d", "1/3", "2/3", 0.779]], "relaxed_in": "r²SCAN", "starting_structure": "a calculated one from the Alexandria database"}, "values": {"filled_shells": {"V 3d": {"electrons_per_atom": 3.9, "centre_eV": -1.97, "lower_mark_eV": -3.8, "upper_mark_eV": -0.5}, "Cr 3d": {"electrons_per_atom": 5.2, "centre_eV": -2.11, "lower_mark_eV": -3.8, "upper_mark_eV": -0.9}, "Fe 3d": {"electrons_per_atom": 6.7, "centre_eV": -2.99, "lower_mark_eV": -4.1, "upper_mark_eV": -1.3}}, "states_at_the_fermi_level_per_eV_per_atom": 0.71, "mean_states_per_eV_per_atom_in_ranges_from_the_fermi_level": {"−1.5 to 0 eV": 0.98, "−0.3 to 0 eV": 0.6, "0 to 0.3 eV": 0.63, "0 to 1.5 eV": 1.08}, "shares_at_the_fermi_level_percent": {"V 3d": 49, "Cr 3d": 22, "Fe 3d": 17, "the rest": 13}, "states_at_the_fermi_level_per_eV_per_atom_of_its_element": {"V 3d": 0.78, "Cr 3d": 0.47, "Fe 3d": 0.54}}, "ground_state": {"method": "r²SCAN", "program": "our DFT code", "energy_above_hull_meV_per_atom": 46, "magnetic_order": "antiferromagnetic"}, "notes_on_the_results": {"notes": ["Within 1.5 eV of the Fermi level the density of states, per eV and atom and averaged over about 0.1 eV, is highest (1.87) at the upper end of that range. Within 1.5 eV of the Fermi level it is lowest (0.47) at −0.40 eV."]}, "run_times": {"this_property": ["Our DFT code, r²SCAN single point with density of states (18 atoms, 300 k-points, 1,620-point k-mesh for the density of states, spin-polarised): 91 s on 16 vCPUs (Intel Xeon)."]}}